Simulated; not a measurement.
{"formula": "Ti4Mo2Ge3C3", "space_group": "C2/c", "property": "orbital make-up of the electronic states", "method": {"name": "r²SCAN, with Löwdin's projections of the states", "program": "our DFT code", "known_error": "In our tests on 61 crystals, our DFT code and VASP agreed within 0.05 eV on a centre and 1 point on a share nine times in ten, but another choice of orbitals often changes a share by 10 to 60% of itself, and typically moves a centre by 0.1 eV, or by 0.3 for an early metal's d and 0.7 for a metal's p."}, "notes": ["Our DFT code projects the states on free atoms' orbitals, made orthogonal by Löwdin's method, and our own script averages over energy, so counts and shares are approximate.", "A shell's centre is the mean energy of the middle 80% of its filled states, over all its element's atoms, and its marks are the means around their 10% and 90% points. Its count includes its share of the bonds, so a formally empty shell has one too.", "Energies are from the Fermi level, and states are counted down to −17 eV. A shell may have gaps between its marks, so its centre is a mean and needn't be a level. Weight in a distant band can pull a mark far out, and the centre too.", "Densities of states are of both spins, and are converged to about 5%, except beside narrow peaks and in dips. Those at the Fermi level are averaged over about 0.1 eV, so beside a steep edge they take in its tail.", "The rest of the states lies in shells that aren't named, such as most elements' outer s, or in no orbital, as between the atoms. Most metals' empty p shells aren't projected on, so their neighbours' counts and shares take in part of that weight."], "values": {"filled_shells": {"Ti 3d": {"electrons_per_atom": 2.9, "centre_eV": -2.84, "lower_mark_eV": -7.3, "upper_mark_eV": -0.4}, "Mo 4d": {"electrons_per_atom": 5.2, "centre_eV": -3.5, "lower_mark_eV": null, "upper_mark_eV": -0.7}, "Ge 4s": {"electrons_per_atom": 1.4, "centre_eV": -9.0, "lower_mark_eV": -11.2, "upper_mark_eV": -5.0}, "Ge 4p": {"electrons_per_atom": 2.8, "centre_eV": -3.48, "lower_mark_eV": null, "upper_mark_eV": -1.4}, "C 2p": {"electrons_per_atom": 3.3, "centre_eV": -4.42, "lower_mark_eV": -5.9, "upper_mark_eV": -2.7}}, "states_at_the_fermi_level_per_eV_per_atom": 0.48, "mean_states_per_eV_per_atom_in_ranges_from_the_fermi_level": {"−1.5 to 0 eV": 0.37, "−0.3 to 0 eV": 0.48, "0 to 0.3 eV": 0.51, "0 to 1.5 eV": 0.58}, "shares_at_the_fermi_level_percent": {"Ti 3d": 54, "Mo 4d": 27, "Ge 4p": 12, "C 2p": 4, "Ge 4s": 1, "the rest": 3}, "states_at_the_fermi_level_per_eV_per_atom_of_its_element": {"Ti 3d": 0.77, "Mo 4d": 0.76, "Ge 4s": 0.024, "Ge 4p": 0.23, "C 2p": 0.076}}, "structure": {"cell": {"a": 9.286, "b": 5.388, "c": 13.036, "beta": 103.77}, "sites": [["Ti", "8f", 0.1137, 0.0824, 0.0923], ["Ti", "8f", 0.2188, 0.0842, 0.4079], ["Mo", "8f", 0.0561, 0.415, 0.9138], ["Ge", "4e", 0, 0.9039, 0.25], ["Ge", "8f", 0.1613, 0.423, 0.2502], ["C", "4c", 0.25, 0.25, 0], ["C", "8f", 0.0855, 0.2436, 0.5]], "relaxed_in": "r²SCAN", "starting_structure": "a calculated one from the Open Quantum Materials Database"}, "ground_state": {"method": "r²SCAN", "program": "our DFT code", "energy_above_hull_meV_per_atom": 37, "magnetic_order": "none"}, "notes_on_the_results": {"notes": ["Part of Mo 4d lies far down, among the s bands, which pull its lower mark down to −8.0 eV, so that isn't given as a value.", "Part of Ge 4p lies far down, among the s bands, which pull its lower mark down to −7.6 eV, so that isn't given as a value.", "Within 1.5 eV of the Fermi level the density of states, per eV and atom and averaged over about 0.1 eV, is highest (0.70) at the upper end of that range. Within 1.5 eV of the Fermi level it is lowest (0.25) at −0.90 eV."]}, "run_times": {"this_property": ["Our DFT code, r²SCAN single point with density of states (24 atoms, 8×8×8 k-mesh, 15×15×15 k-mesh for the density of states): 3.4 min on 16 vCPUs (AMD EPYC)."]}}